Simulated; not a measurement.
{"formula": "LaGa2Al6", "space_group": "P4/mmm", "property": "orbital make-up of the electronic states", "method": {"name": "r²SCAN, with Löwdin's projections of the states", "program": "our DFT code", "known_error": "In our tests on 61 crystals, our DFT code and VASP agreed within 0.05 eV on a centre and 1 point on a share nine times in ten, but another choice of orbitals often changes a share by 10 to 60% of itself, and typically moves a centre by 0.1 eV, or by 0.3 for an early metal's d and 0.7 for a metal's p."}, "notes": ["Our DFT code projects the states on free atoms' orbitals, made orthogonal by Löwdin's method, and our own script averages over energy, so counts and shares are approximate.", "A shell's centre is the mean energy of the middle 80% of its filled states, over all its element's atoms, and its marks are the means around their 10% and 90% points. Its count includes its share of the bonds, so a formally empty shell has one too.", "Energies are from the Fermi level, and states are counted down to −12 eV, or −17 for La 5d, Ga 4s, Ga 4p and Al 3p. A shell may have gaps between its marks, so its centre is a mean and needn't be a level. Weight in a distant band can pull a mark far out, and the centre too.", "Densities of states are of both spins, and are converged to about 5%, except beside narrow peaks and in dips. Those at the Fermi level are averaged over about 0.1 eV, so beside a steep edge they take in its tail.", "The rest of the states lies in shells that aren't named, such as most elements' outer s, or in no orbital, as between the atoms. Most metals' empty p shells aren't projected on, so their neighbours' counts and shares take in part of that weight.", "The d shell of La is wide enough to take in part of the neighbours' states, so its weight in the filled states and at the Fermi level can be too high.", "The f shell of La is empty in the free atom, so its count is mixed in from other states, and its weight in the filled states and at the Fermi level depends much on the projection."], "structure": {"cell": {"a": 4.149, "c": 9.641}, "sites": [["La", "1a", 0, 0, 0], ["Ga", "2h", 0.5, 0.5, 0.1298], ["Al", "1b", 0, 0, 0.5], ["Al", "1d", 0.5, 0.5, 0.5], ["Al", "4i", 0, 0.5, 0.2972]], "relaxed_in": "r²SCAN", "starting_structure": "a calculated one from the Alexandria database"}, "values": {"filled_shells": {"La 5d": {"electrons_per_atom": 2.2, "centre_eV": -2.42, "lower_mark_eV": -7.0, "upper_mark_eV": -0.2}, "La 4f": {"electrons_per_atom": 0.2, "centre_eV": -1.57, "lower_mark_eV": -4.7, "upper_mark_eV": -0.2}, "Ga 4s": {"electrons_per_atom": 1.0, "centre_eV": -6.83, "lower_mark_eV": -9.5, "upper_mark_eV": -2.3}, "Ga 4p": {"electrons_per_atom": 2.2, "centre_eV": -3.18, "lower_mark_eV": -7.3, "upper_mark_eV": -0.6}, "Al 3p": {"electrons_per_atom": 2.0, "centre_eV": -4.16, "lower_mark_eV": -8.8, "upper_mark_eV": -0.7}}, "states_at_the_fermi_level_per_eV_per_atom": 0.45, "mean_states_per_eV_per_atom_in_ranges_from_the_fermi_level": {"−1.5 to 0 eV": 0.42, "−0.3 to 0 eV": 0.47, "0 to 0.3 eV": 0.4, "0 to 1.5 eV": 0.41}, "shares_at_the_fermi_level_percent": {"Al 3p": 39, "La 5d": 22, "Ga 4p": 14, "La 4f": 3, "Ga 4s": 2, "the rest": 21}, "states_at_the_fermi_level_per_eV_per_atom_of_its_element": {"La 5d": 0.88, "La 4f": 0.11, "Ga 4s": 0.033, "Ga 4p": 0.28, "Al 3p": 0.26}}, "ground_state": {"method": "r²SCAN", "program": "our DFT code", "energy_above_hull_meV_per_atom": 59, "magnetic_order": "none"}, "notes_on_the_results": {"notes": ["Within 1.5 eV of the Fermi level the density of states, per eV and atom and averaged over about 0.1 eV, is highest (0.57) at the upper end of that range. Within 1.5 eV of the Fermi level it is lowest (0.26) at −1.45 eV."]}, "run_times": {"this_property": ["Our DFT code, r²SCAN single point with density of states (9 atoms, 324 k-points, 1,792-point k-mesh for the density of states): 8 s on 16 vCPUs (AMD EPYC)."]}}